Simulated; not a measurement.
{"formula": "Pb3Zn3WO6(PO4)2", "space_group": "P321", "property": "large polarons", "method": {"name": "r²SCAN, by Fröhlich's model and Feynman's solution of it, from the band masses, the Born charges and the vibrations at Γ", "program": "dft", "known_error": "In our tests on six simple semiconductors and halides, the electrons' coupling lay within 20% of the value that follows from measurements in five (listed by Devreese, arXiv:cond-mat/0004497) and was half of it in CuCl (whose measured phonon we took from memory), and holes, edges of d or f bands and compounds of Pb, Bi or Po weren't tested."}, "notes": ["Spin–orbit coupling is left out. Where an edge is made of the levels of Pb or W, other than s levels, it can change that carrier's mass severalfold, and the other values change with the mass.", "Masses are in electron masses, at the polar phonons' energy from each band edge, and α is the Fröhlich coupling. The model leaves out short-range forces, which can trap a carrier whatever its α.", "Here k is in the reciprocal vectors of the cell that is given.", "The remaining notes are on the crystal's structure and ground state.", "In a wide-gap oxide of Ti, V, Nb, Ta, Mo or W, the gap in r²SCAN is typically 0 to 15% below the measured edge of absorption, by our tests.", "With spin–orbit coupling a gap in r²SCAN is usually too narrow, so it needn't be nearer the real one than the gap without."], "structure": {"cell": {"a": 8.413, "c": 5.159}, "sites": [["Pb", "3e", 0.4042, 0, 0], ["Zn", "3f", 0.7481, 0, 0.5], ["W", "1a", 0, 0, 0], ["P", "2d", "1/3", "2/3", 0.5523], ["O", "2d", "1/3", "2/3", 0.2574], ["O", "6g", 0.0901, 0.2145, 0.2143], ["O", "6g", 0.1963, 0.7207, 0.6683]], "relaxed_in": "r²SCAN", "starting_structure": "a measured one from the Crystallography Open Database"}, "values": {"electron_frohlich_coupling": 6.78, "electron_polaron_binding_meV": null, "electron_polaron_mass_m_e": null, "hole_frohlich_coupling": 10.4, "hole_polaron_binding_meV": null, "hole_polaron_mass_m_e": null, "mean_longitudinal_polar_phonon_meV": 45}, "ground_state": {"method": "r²SCAN", "program": "dft", "energy_above_hull_meV_per_atom": 0, "magnetic_order": "none"}, "notes_on_the_results": {"notes": ["ε∞ is 4.02 and ε₀ is 21.7, and 1/ε∞ − 1/ε₀, as a mean over directions, is 0.202. The longitudinal polar modes that screen most lie between 18 and 126 meV. One mean stands for them only roughly.", "Electrons, at Γ: the conductivity mass is 2.3, and α uses ⟨√m⟩² = 3.2. Summed over the polar modes, α is 6.78, and with a mean phonon of 45 meV the length √(ħ/2mω) is 5.1 Å. The polaron is bound by 351 meV, and its mass is 70. With the band's anisotropy, the coupling adds to the polaron's mass, to first order, as α = 10.75 would in a round band. By direction and band, the masses run from about 0.74 to 14 or more, so one mass stands for them only roughly. The polaron's binding and mass count as no value, since so strongly coupled a carrier may well trap itself and hop, which a large polaron's model doesn't describe. Another valley at a point near k = (0.47, 0, 0.43), 0.14 eV further from the gap, is left out.", "Holes, at a point near k = (0, 0, 0.14): the conductivity mass is 6.5, and α uses ⟨√m⟩² = 7.6. Summed over the polar modes, α is 10.44, and with a mean phonon of 45 meV the length √(ħ/2mω) is 3.3 Å. The polaron is bound by 648 meV, and its mass is 1300. With the band's anisotropy, the coupling adds to the polaron's mass, to first order, as α = 13.71 would in a round band. By direction and band, the masses run from about 2.8 to 17 or more, so one mass stands for them only roughly. The polaron's binding and mass count as no value, since so strongly coupled a carrier may well trap itself and hop, which a large polaron's model doesn't describe. The conductivity mass and the polaron's mass are unsure, since they depend on how the band is interpolated and averaged between the calculated directions. Another valley at H, 0.06 eV further from the gap, is left out.", "Each band within 0.12 eV of an edge is calculated out to 0.4 Å⁻¹ from it, and interpolated smoothly between the calculated directions. The conductivity mass is from the carriers' mean squared speed in those bands, by Boltzmann's weights. Their kT is set to two fifths of the phonons' energy, so that a parabolic band's current would be carried at that energy.", "For the coupling and the range of masses, a band is taken as a parabola in each direction, which understates α and the polaron's mass where it flattens further out. Where it doesn't reach the phonons' energy, the parabola is fitted where it comes nearest to that, and is rough. In the coupling, a split-off band counts by its Boltzmann factor at 300 K, or is left out if it's over 0.04 eV away and flat in some direction. A polaron's mass is the conductivity mass times the factor that Feynman's whole solution gives for the ellipsoid that best fits its band."]}, "run_times": {"this_property": ["r²SCAN DFPT Γ-point phonons, permittivity and Born charges with their ground state (23 atoms, 36 k-points, further k-points of its own for the field's response): 60 s on 16 vCPUs (AMD EPYC).", "r²SCAN single point with band energies, 6 runs (23 atoms, 36 k-points): from 9 s (bands at 30 k-points) to 20 s (bands at 70 k-points) on 16 vCPUs (AMD EPYC), summing to 85 s.", "r²SCAN single point with band energies, 2 runs (23 atoms, 36 k-points): 23 s (bands at 12 k-points) and 30 s (bands at 23 k-points) on 4 vCPUs (AMD EPYC).", "Together these used 42 vCPU-minutes."]}}